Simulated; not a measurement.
{"series": "an adatom's exchange into the top layer, as the crystal changes (dopant: S; face: (001)-2×1; cover: none)", "what_changes": "the crystal", "about": "These values are gathered from the members' own records, and the series may have further members that aren't given here. A pair of members is compared in the methods that have both. The methods disagree on it if two put it in opposite orders, each by more than any stated margin, and it's otherwise too close to tell if one is within that margin. Signs are counted likewise. A percentage is null where the mean size is within the margin. Agreement between methods doesn't show that they're right.", "quantities": [{"quantity": "the barrier from the lowest earlier minimum on the surface to the saddle, in eV", "methods_and_checks": ["Plane-wave PAW DFT on slabs in the DFT code, with no zero-point terms. A learned potential proposed the structures, r²SCAN+rVV10 converged them, and any other method is a single point on those. This sort of step hasn't been checked against measurements. Where 17 of our saddles' energies from the gas were set against experiments, mostly for small molecules on silicon and metals, r²SCAN+rVV10 was off by 0.38 eV on average (70% of their mean size), and too low in 16. On the same structures the error was 0.30 eV (55%) in rev-vdW-DF2, 0.28 eV (51%) in RPBE. RPBE has no dispersion term, so can put a state that dispersion binds, as it does a large adsorbed molecule, far too high. The methods' agreement is therefore also counted without it."], "members": [{"member": "Ge", "r²SCAN+rVV10": 1.16, "HSE06-D3(BJ)": 1.21, "rev-vdW-DF2": 0.93, "RPBE": 0.98}, {"member": "Si", "note": "Its own record lists a doubt. In one of its states a bare dimer is flat, and the methods disagree on what that costs. ", "r²SCAN+rVV10": 2.01, "HSE06-D3(BJ)": 2.05, "rev-vdW-DF2": 1.69, "RPBE": 1.85}], "agreement": {"margin": 0.03, "all methods but RPBE": {"on_each_member's_sign": {"agree": 2, "disagree": 0}, "on_each_pair's_order": {"agree": 1, "disagree": 0}}, "all methods": {"on_each_member's_sign": {"agree": 2, "disagree": 0}, "on_each_pair's_order": {"agree": 1, "disagree": 0}}, "HSE06-D3(BJ) against r²SCAN+rVV10": {"on_each_member's_sign": {"agree": 2, "disagree": 0}, "on_each_pair's_order": {"agree": 1, "disagree": 0}, "mean_difference": 0.045, "mean_absolute_difference_as_percent_of_the_mean_size": 2.8, "mean_absolute_difference_in_changes_between_members_as_percent_of_their_mean_size": 1.2}, "rev-vdW-DF2 against r²SCAN+rVV10": {"on_each_member's_sign": {"agree": 2, "disagree": 0}, "on_each_pair's_order": {"agree": 1, "disagree": 0}, "mean_difference": -0.275, "mean_absolute_difference_as_percent_of_the_mean_size": 17.4, "mean_absolute_difference_in_changes_between_members_as_percent_of_their_mean_size": 10.6}, "RPBE against r²SCAN+rVV10": {"on_each_member's_sign": {"agree": 2, "disagree": 0}, "on_each_pair's_order": {"agree": 1, "disagree": 0}, "mean_difference": -0.17, "mean_absolute_difference_as_percent_of_the_mean_size": 10.7, "mean_absolute_difference_in_changes_between_members_as_percent_of_their_mean_size": 2.4}}}, {"quantity": "the largest rise on the whole way from the reactants to the products, any desorption included, in eV", "methods_and_checks": ["Plane-wave PAW DFT on slabs in the DFT code, with no zero-point terms. A learned potential proposed the structures, r²SCAN+rVV10 converged them, and any other method is a single point on those. This sort of step hasn't been checked against measurements. Where 17 of our saddles' energies from the gas were set against experiments, mostly for small molecules on silicon and metals, r²SCAN+rVV10 was off by 0.38 eV on average (70% of their mean size), and too low in 16. On the same structures the error was 0.30 eV (55%) in rev-vdW-DF2, 0.28 eV (51%) in RPBE. RPBE has no dispersion term, so can put a state that dispersion binds, as it does a large adsorbed molecule, far too high. The methods' agreement is therefore also counted without it."], "members": [{"member": "Ge", "r²SCAN+rVV10": 1.16, "HSE06-D3(BJ)": 1.21, "rev-vdW-DF2": 0.93, "RPBE": 0.98}, {"member": "Si", "note": "Its own record lists a doubt. In one of its states a bare dimer is flat, and the methods disagree on what that costs. ", "r²SCAN+rVV10": 2.01, "HSE06-D3(BJ)": 2.05, "rev-vdW-DF2": 1.69, "RPBE": 1.85}], "agreement": {"margin": 0.03, "all methods but RPBE": {"on_each_member's_sign": {"agree": 2, "disagree": 0}, "on_each_pair's_order": {"agree": 1, "disagree": 0}}, "all methods": {"on_each_member's_sign": {"agree": 2, "disagree": 0}, "on_each_pair's_order": {"agree": 1, "disagree": 0}}, "HSE06-D3(BJ) against r²SCAN+rVV10": {"on_each_member's_sign": {"agree": 2, "disagree": 0}, "on_each_pair's_order": {"agree": 1, "disagree": 0}, "mean_difference": 0.045, "mean_absolute_difference_as_percent_of_the_mean_size": 2.8, "mean_absolute_difference_in_changes_between_members_as_percent_of_their_mean_size": 1.2}, "rev-vdW-DF2 against r²SCAN+rVV10": {"on_each_member's_sign": {"agree": 2, "disagree": 0}, "on_each_pair's_order": {"agree": 1, "disagree": 0}, "mean_difference": -0.275, "mean_absolute_difference_as_percent_of_the_mean_size": 17.4, "mean_absolute_difference_in_changes_between_members_as_percent_of_their_mean_size": 10.6}, "RPBE against r²SCAN+rVV10": {"on_each_member's_sign": {"agree": 2, "disagree": 0}, "on_each_pair's_order": {"agree": 1, "disagree": 0}, "mean_difference": -0.17, "mean_absolute_difference_as_percent_of_the_mean_size": 10.7, "mean_absolute_difference_in_changes_between_members_as_percent_of_their_mean_size": 2.4}}}, {"quantity": "the reaction energy, in eV", "methods_and_checks": ["Plane-wave PAW DFT on slabs in the DFT code, with no zero-point terms. A learned potential proposed the structures, r²SCAN+rVV10 converged them, and any other method is a single point on those. This sort of step hasn't been checked against measurements. Where 17 of our saddles' energies from the gas were set against experiments, mostly for small molecules on silicon and metals, r²SCAN+rVV10 was off by 0.38 eV on average (70% of their mean size), and too low in 16. On the same structures the error was 0.30 eV (55%) in rev-vdW-DF2, 0.28 eV (51%) in RPBE. RPBE has no dispersion term, so can put a state that dispersion binds, as it does a large adsorbed molecule, far too high. The methods' agreement is therefore also counted without it."], "members": [{"member": "Ge", "r²SCAN+rVV10": 0.07, "HSE06-D3(BJ)": 0.12, "rev-vdW-DF2": -0.24, "RPBE": -0.16}, {"member": "Si", "note": "Its own record lists a doubt. In one of its states a bare dimer is flat, and the methods disagree on what that costs. ", "r²SCAN+rVV10": 0.56, "HSE06-D3(BJ)": 0.63, "rev-vdW-DF2": 0.42, "RPBE": 0.54}], "agreement": {"margin": 0.03, "all methods but RPBE": {"on_each_member's_sign": {"agree": 1, "disagree": 1}, "on_each_pair's_order": {"agree": 1, "disagree": 0}}, "all methods": {"on_each_member's_sign": {"agree": 1, "disagree": 1}, "on_each_pair's_order": {"agree": 1, "disagree": 0}}, "HSE06-D3(BJ) against r²SCAN+rVV10": {"on_each_member's_sign": {"agree": 2, "disagree": 0}, "on_each_pair's_order": {"agree": 1, "disagree": 0}, "mean_difference": 0.06, "mean_absolute_difference_as_percent_of_the_mean_size": 19.0, "mean_absolute_difference_in_changes_between_members_as_percent_of_their_mean_size": 4.1}, "rev-vdW-DF2 against r²SCAN+rVV10": {"on_each_member's_sign": {"agree": 1, "disagree": 1}, "on_each_pair's_order": {"agree": 1, "disagree": 0}, "mean_difference": -0.225, "mean_absolute_difference_as_percent_of_the_mean_size": 71.4, "mean_absolute_difference_in_changes_between_members_as_percent_of_their_mean_size": 34.7}, "RPBE against r²SCAN+rVV10": {"on_each_member's_sign": {"agree": 1, "disagree": 1}, "on_each_pair's_order": {"agree": 1, "disagree": 0}, "mean_difference": -0.125, "mean_absolute_difference_as_percent_of_the_mean_size": 39.7, "mean_absolute_difference_in_changes_between_members_as_percent_of_their_mean_size": 42.9}}}]}